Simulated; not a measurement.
{"formula": "La4AgZn", "space_group": "P4/mmm", "property": "magnetic ground state among collinear orders", "method": {"name": "r²SCAN", "program": "dft", "known_error": "On metals with no moment on V to Ni or in an f shell in our tests, it told rightly whether a magnet has a net moment or is an antiferromagnet in 4 of 7, gave moments to 7 of 18 that have no magnetic order, and made weak magnets' moments several times too large. Its competing phases and elements may have used any of our builds. Put on one zero, their energies agreed within 0.13 meV per atom in nine of ten, but about one magnetic run in fifty ended in another state."}, "notes": ["The moments are spins alone, and a site's is that within a sphere whose radius is about 0.4 of its atom's shortest bond.", "A label such as La1 counts that element's sites, in the structure's order.", "r²SCAN can give a metal moments that are too large, or that the real one lacks, and can choose the wrong order."], "caution": "Some of these results are doubtful; see the notes after them.", "structure": {"cell": {"a": 3.831, "c": 12.644}, "sites": [["La", "2g", 0, 0, 0.3614], ["La", "2h", 0.5, 0.5, 0.148], ["Ag", "1a", 0, 0, 0], ["Zn", "1d", 0.5, 0.5, 0.5]], "relaxed_in": "r²SCAN", "starting_structure": "a calculated one from the Alexandria database"}, "values": {"magnetic_order": "ferromagnetic", "kind_of_order_is_decided_in_this_method": false, "net_moment_μB_per_formula_unit": 2.27, "magnetisation_T": 0.14, "site_moments_μB": {"La1": 0.23, "La2": 0.27, "Ag": -0.03, "Zn": -0.07}, "spin_polarisation_at_fermi_level_percent": -8, "list_of_orders": [{"order": "parallel spins", "energy_meV_per_magnetic_atom": 0}, {"order": "spins opposed in all of the La1–La1 pairs at 3.50 Å and none of the La2–La2 pairs at 3.74 Å", "energy_meV_per_magnetic_atom": 13.4}, {"order": "spins opposed in none of the La1–La1 pairs at 3.50 Å and all of the La2–La2 pairs at 3.74 Å", "energy_meV_per_magnetic_atom": 15.7}]}, "ground_state": {"method": "r²SCAN", "program": "dft", "energy_above_hull_meV_per_atom": 2}, "notes_on_the_results": {"notes": ["A rougher run with slight opposed spins ended close enough in energy to parallel spins that those may not be the lowest, so the kind of order isn't decided.", "By their coarse meshes of k-points, the list's energies can be several meV off.", "The polarisation is averaged over about 0.1 eV, and is negative since it favours the minority spin.", "This is the lowest state found from 17 collinear starts. The list's distances and energies, per La, are from rougher runs with fewer k-points, on the structure relaxed from parallel spins. With the full k-points, and relaxed only where that promised a gain, the best other state of short period (spins opposed in all of the La1–La1 pairs at 3.50 Å and all of La2–La2 at 3.74 Å) lies 29 meV per La higher. An order that turns over less often, as with two layers up and two down, or unevenly, as with one spin in four, lies closer to parallel spins, at +15.1 meV per La with the full k-points, but isn't counted as the best other state. At least one more order whose period is longer than the shortest in its direction lies closer too, and isn't counted either. The list leaves out further states, from +27 up. One rougher run, whose opposed spins are slight within the atomic spheres, ended 9.3 meV per La above parallel spins, and isn't counted among the other states. So parallel spins may lead by less or not at all."]}}